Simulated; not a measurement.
{"what": "Decomposition of SiF2(CH3)2 in the gas", "formula": "SiC2H6F2", "about": "The first step by which one uncharged molecule falls into two, in the gas, which competes with atomic layer deposition. Routes of several steps, chains of radicals, reactions between molecules and those on surfaces weren't searched, and any of them can be far faster. The molecule is a precursor, a co-reactant or a possible by-product of a cycle that deposits a conductor, and may never have been made. Formulas show which atoms are joined, and no multiple bonds.", "method": {"program": "The DFT code, in Gaussian basis sets, with all electrons and scalar relativity (X2C), but for the values that are marked as in plane waves.", "search": "The learned potential OrbMol-v2 searched each species' shapes, conformers and spins. It also ranked the breaking of every bond outside a ring, and the usual eliminations, in which an atom or group moves through a ring of up to six to another that then leaves. It sought the saddles of up to six with low products. DFT followed the loss of each ligand from a metal, and what the potential found likeliest of the rest. Retro-ene steps, those that break two bonds of a ring, and most within one alkyl group weren't searched.", "structures": "The lowest few forms of each low spin, and the saddles, were relaxed in PBE0-D3(BJ), which also gave the harmonic vibrations. That used x2c-TZVPPall on C and H, and the energies' basis on other atoms.", "energies": "Single points on those structures, each with a search for lower electronic states, in x2c-TZVPPall (quadruple zeta from K on) with added diffuse functions, and with no counterpoise correction. Open shells are unrestricted, and so is a singlet where that lowers it. Each species has the spin that is lowest in ωB97M-V, which is the main method, and a saddle has the molecule's. ωB97M(2) is a double hybrid, which can fail badly for a partly filled d shell.", "CCSD(T)": "On restricted Hartree–Fock orbitals, in x2c-TZVPPall, plus MP2's change on going to x2c-QZVPPall with added diffuse functions. Hf to Hg instead have cc-pwCVTZ-PP and cc-pwCVQZ-PP, with core potentials. The valence is correlated, with any shells just under it. It isn't extrapolated to a complete basis.", "plane_waves": "Four functionals that are used on metals' surfaces are shown for comparison, and enter no rate. They are PAW single points on the same structures and spins, with 10 Å or more between periodic images, and cutoffs centred on 510 or 570 eV. RPBE has no dispersion, and optB88-vdW is close kin to rev-vdW-DF2, so their agreement shows little.", "thermal_terms": "An ideal gas of rigid rotors with unscaled harmonic vibrations, in one conformer. The entropy of modes under about 100 cm⁻¹ is damped by Grimme's formula. All the methods share these terms, and the spin–orbit shift.", "charges_and_bond_orders": "Intrinsic charges come from the DFT code's own form of intrinsic atomic orbitals, and bond orders are Wiberg–Mayer indices in similar orbitals.", "rates": "A channel with a saddle has transition-state theory's rate, with no tunnelling. One without is a rough ceiling, as no path was calculated: the equilibrium constant, times the rate at which its products would rejoin at every collision of hard spheres 5 Å across. That ceiling and kT/h cap every channel. A barrier to rejoining, a change of spin or the need to line up can make the real rate lower by powers of ten. Each is then slowed to 100 Pa of N2 by Lindemann and Hinshelwood's formula, with strong collisions and harmonic states. They're forward rates alone, and an error of 10 kJ/mol changes one 8-fold at 300 °C. The shared entropies' error can be tenfold too, and isn't in the spread."}, "check_against_measurements": "On 36 measured main-group bond enthalpies (nearly all to H, halogens or alkyls, and none of them to Ga or In), ωB97M-V is off by a mean of 10 kJ/mol (3.1%), and passes the marks that were set beforehand. A check on 9 measured activation energies (of β-hydride elimination from alkyls of B, Al and Ga, and of the decay of SiH4, Si2H6 and GeH4) missed its marks, as only 5 gave a saddle in PBE0. With ωB97M-V added for such saddles, 9 of the same cases give one, and ωB97M-V is off by a mean of 10 kJ/mol (6.3%), and most on Si2H6, whose saddle lies under its products. Its changes between like molecules are 83% off, and too few are clear for a verdict. Against 5 measured rates of silanes' and aluminium alkyls' eliminations at high pressure, the rates were off by a mean factor of 18.1 in ωB97M-V, 19.8 in PBE0-D3(BJ) and 86.0 in r²SCAN-D4. As free-energy barriers, in ωB97M-V, 8 differences between them of over 0.2 eV (0.68 on average) were 29% off, and 100% had the right sign. So ωB97M-V missed our pass mark (tenfold, with differences under 50% off and 85% right in sign). No transition metal's rate was checked, nor the slowing at low pressure.", "searched": {"starts_of_the_molecule": 16, "channels_ranked_by_the_learned_potential": 8, "saddles_sought": 3, "saddles_that_it_found": 2}, "doubts": ["Some of these results are doubtful; see the notes after them."], "channels": [{"reaction": "SiF2(CH3)2 → SiF2CH3 + CH3", "how": "a covalent bond breaks", "products_less_the_molecule": {"enthalpy_at_298_K_kJ_per_mol": {"ωB97M-V": 417.3, "PBE0-D3(BJ)": 396.1, "r²SCAN-D4": 380.7, "ωB97M(2)": 415.1, "CCSD(T)": 408.9}, "agreement": "They agree on its sign, and span 37 kJ/mol, or 9% of ωB97M-V's.", "the_same_in_plane_waves": {"rev-vdW-DF2": 387.1, "r²SCAN+rVV10": 381.6, "optB88-vdW": 383.4, "RPBE": 358.7}, "PBE0-D3(BJ)_entropy_at_298_K_and_1_bar_J_per_mol_K": 169}, "ceiling_on_the_forward_rate_at_300_°C": {"log10_per_s_in_100_Pa_of_N2": {"ωB97M-V": -19.2, "PBE0-D3(BJ)": -17.2, "r²SCAN-D4": -15.8, "ωB97M(2)": -19.0, "CCSD(T)": -18.4}, "in_ωB97M-V": {"at_high_pressure": {"log10_per_s": -19.2, "Arrhenius_energy_kJ_per_mol": 416, "log10_of_the_prefactor_per_s": 18.7}, "log10_of_the_share_of_10_Pa_of_this_reactant_that_this_step_alone_would_split_at_equilibrium": -12.6}}}, {"reaction": "SiF2(CH3)2 → SiF(CH2)(CH3) + HF", "how": "H moves from C to F through a ring of 4 atoms, and the bond between that F and Si breaks", "products_less_the_molecule": {"enthalpy_at_298_K_kJ_per_mol": {"ωB97M-V": 393.1, "PBE0-D3(BJ)": 389.0, "r²SCAN-D4": 397.0, "ωB97M(2)": 393.2, "CCSD(T)": 391.9}, "agreement": "They agree on its sign, and span 8 kJ/mol, or 2% of ωB97M-V's.", "the_same_in_plane_waves": {"rev-vdW-DF2": 373.9, "r²SCAN+rVV10": 402.9, "optB88-vdW": 379.5, "RPBE": 353.0}, "PBE0-D3(BJ)_entropy_at_298_K_and_1_bar_J_per_mol_K": 149}, "saddle": {"notes": "It's the lowest of 16 tries with the learned potential, refined in PBE0-D3(BJ). It was followed downhill to both sides in PBE0-D3(BJ). In ωB97M-V's enthalpy it lies below the separate products.", "over_the_molecule": {"enthalpy_at_298_K_kJ_per_mol": {"ωB97M-V": 362.0, "PBE0-D3(BJ)": 356.2, "r²SCAN-D4": 359.1, "ωB97M(2)": 367.8, "CCSD(T)": 374.1}, "agreement": "They agree on its sign, and span 18 kJ/mol, or 5% of ωB97M-V's.", "the_same_in_plane_waves": {"rev-vdW-DF2": 339.1, "r²SCAN+rVV10": 363.2, "optB88-vdW": 346.0, "RPBE": 333.9}, "PBE0-D3(BJ)_entropy_at_298_K_and_1_bar_J_per_mol_K": 14}, "in_PBE0-D3(BJ)": {"imaginary_wavenumber_cm⁻¹": 236, "breaking": [{"bond": "C–H", "length_Å": 1.799, "PBE0_order": 0.2}, {"bond": "Si–F", "length_Å": 2.314, "PBE0_order": 0.13}], "forming": [{"bond": "F–H", "length_Å": 1.004, "PBE0_order": 0.53}], "atoms_Å": "C 0.000 0.000 0.000; H -0.660 -0.057 0.866; H 0.374 -1.002 -0.217; H 0.845 0.647 0.237; Si -0.914 0.669 -1.444; C -0.486 1.975 -2.464; H -1.012 2.175 -3.390; H -1.502 2.610 -1.123; H 0.514 2.388 -2.393; F -2.026 2.349 -0.307; F -2.224 -0.178 -1.715"}}, "forward_rate_at_300_°C": {"log10_per_s_in_100_Pa_of_N2": {"ωB97M-V": -19.3, "PBE0-D3(BJ)": -18.7, "r²SCAN-D4": -19.0, "ωB97M(2)": -19.8, "CCSD(T)": -20.4}, "in_ωB97M-V": {"at_high_pressure": {"log10_per_s": -19.3, "Arrhenius_energy_kJ_per_mol": 366, "log10_of_the_prefactor_per_s": 14.1}, "log10_of_the_share_of_10_Pa_of_this_reactant_that_this_step_alone_would_split_at_equilibrium": -12.0}}}, {"reaction": "SiF2(CH3)2 → SiF2(CH2)(CH3) + H", "how": "a covalent bond breaks", "products_less_the_molecule": {"enthalpy_at_298_K_kJ_per_mol": {"ωB97M-V": 429.5, "PBE0-D3(BJ)": 416.4, "r²SCAN-D4": 410.3, "ωB97M(2)": 431.5, "CCSD(T)": 426.7}, "agreement": "They agree on its sign, and span 21 kJ/mol, or 5% of ωB97M-V's.", "the_same_in_plane_waves": {"rev-vdW-DF2": 428.1, "r²SCAN+rVV10": 409.9, "optB88-vdW": 422.6, "RPBE": 404.7}, "PBE0-D3(BJ)_entropy_at_298_K_and_1_bar_J_per_mol_K": 132}, "ceiling_on_the_forward_rate_at_300_°C": {"log10_per_s_in_100_Pa_of_N2": {"ωB97M-V": -21.7, "PBE0-D3(BJ)": -20.5, "r²SCAN-D4": -19.9, "ωB97M(2)": -21.8, "CCSD(T)": -21.4}, "in_ωB97M-V": {"at_high_pressure": {"log10_per_s": -21.7, "Arrhenius_energy_kJ_per_mol": 430, "log10_of_the_prefactor_per_s": 17.6}, "log10_of_the_share_of_10_Pa_of_this_reactant_that_this_step_alone_would_split_at_equilibrium": -14.1}}}, {"reaction": "SiF2(CH3)2 → SiF2CH2 + CH4", "how": "H moves from C to C through a ring of 4 atoms, and the bond between that C and Si breaks", "products_less_the_molecule": {"enthalpy_at_298_K_kJ_per_mol": {"ωB97M-V": 284.0, "PBE0-D3(BJ)": 289.3, "r²SCAN-D4": 283.9, "ωB97M(2)": 284.0, "CCSD(T)": 281.4}, "agreement": "They agree on its sign, and span 8 kJ/mol, or 3% of ωB97M-V's.", "the_same_in_plane_waves": {"rev-vdW-DF2": 265.7, "r²SCAN+rVV10": 286.1, "optB88-vdW": 266.8, "RPBE": 248.1}, "PBE0-D3(BJ)_entropy_at_298_K_and_1_bar_J_per_mol_K": 139}, "saddle": {"notes": "It's the lowest of 16 tries with the learned potential, refined in PBE0-D3(BJ). It was followed downhill to both sides in PBE0-D3(BJ).", "over_the_molecule": {"enthalpy_at_298_K_kJ_per_mol": {"ωB97M-V": 385.2, "PBE0-D3(BJ)": 373.5, "r²SCAN-D4": 366.6, "ωB97M(2)": 391.8, "CCSD(T)": 391.5}, "agreement": "They agree on its sign, and span 25 kJ/mol, or 7% of ωB97M-V's.", "the_same_in_plane_waves": {"rev-vdW-DF2": 354.4, "r²SCAN+rVV10": 366.0, "optB88-vdW": 361.4, "RPBE": 355.4}, "PBE0-D3(BJ)_entropy_at_298_K_and_1_bar_J_per_mol_K": 7}, "in_PBE0-D3(BJ)": {"imaginary_wavenumber_cm⁻¹": 1029, "breaking": [{"bond": "C–H", "length_Å": 1.781, "PBE0_order": 0.21}, {"bond": "Si–C", "length_Å": 2.134, "PBE0_order": 0.31}], "forming": [{"bond": "C–H", "length_Å": 1.296, "PBE0_order": 0.48}], "atoms_Å": "C 0.000 0.000 0.000; H -1.217 0.298 -1.266; H 0.891 0.309 -0.541; H 0.167 -0.775 0.740; Si -1.265 1.153 0.175; C -2.006 1.160 -1.827; H -1.462 1.955 -2.331; H -2.249 0.371 -2.544; H -2.965 1.518 -1.446; F -1.239 2.736 0.287; F -2.571 0.698 0.945"}}, "forward_rate_at_300_°C": {"log10_per_s_in_100_Pa_of_N2": {"ωB97M-V": -21.6, "PBE0-D3(BJ)": -20.6, "r²SCAN-D4": -19.9, "ωB97M(2)": -22.2, "CCSD(T)": -22.2}, "in_ωB97M-V": {"at_high_pressure": {"log10_per_s": -21.6, "Arrhenius_energy_kJ_per_mol": 390, "log10_of_the_prefactor_per_s": 13.9}, "log10_of_the_share_of_10_Pa_of_this_reactant_that_this_step_alone_would_split_at_equilibrium": -7.3}}}, {"reaction": "SiF2(CH3)2 → C2H6 + SiF2", "how": "an elimination", "products_less_the_molecule": {"enthalpy_at_298_K_kJ_per_mol": {"ωB97M-V": 202.3, "PBE0-D3(BJ)": 218.8, "r²SCAN-D4": 231.6, "ωB97M(2)": 204.4, "CCSD(T)": 209.8}, "agreement": "They agree on its sign, and span 29 kJ/mol, or 15% of ωB97M-V's.", "the_same_in_plane_waves": {"rev-vdW-DF2": 188.1, "r²SCAN+rVV10": 233.1, "optB88-vdW": 189.5, "RPBE": 174.3}, "PBE0-D3(BJ)_entropy_at_298_K_and_1_bar_J_per_mol_K": 147}, "saddle": "In 48 tries the learned potential found no saddle that joins these, which doesn't show that there is none. It has no rate."}], "these_channels_together": {"conditions": "10 Pa of the vapour in 100 Pa of N2. In ωB97M-V at 300 °C the fastest is SiF2(CH3)2 → SiF2CH3 + CH3, which has only a ceiling. It's for single molecules, with no oligomer counted.", "fastest_of_them_at_300_°C": "the same in every method", "log10_of_the_ceiling_on_the_forward_rate_per_s": {"100 °C": {"ωB97M-V": -37.2, "PBE0-D3(BJ)": -36.3, "r²SCAN-D4": -34.4, "ωB97M(2)": -37.9, "CCSD(T)": -38.2}, "200 °C": {"ωB97M-V": -26.2, "PBE0-D3(BJ)": -24.8, "r²SCAN-D4": -23.2, "ωB97M(2)": -26.6, "CCSD(T)": -26.2}, "300 °C": {"ωB97M-V": -18.9, "PBE0-D3(BJ)": -17.2, "r²SCAN-D4": -15.8, "ωB97M(2)": -18.9, "CCSD(T)": -18.4}, "400 °C": {"ωB97M-V": -13.5, "PBE0-D3(BJ)": -11.9, "r²SCAN-D4": -10.7, "ωB97M(2)": -13.4, "CCSD(T)": -12.9}}, "spread_across_methods_in_powers_of_ten": {"100 °C": 3.8, "200 °C": 3.5, "300 °C": 3.1, "400 °C": 2.8}, "°C_at_which_the_ceiling_on_the_forward_rate_reaches_0.01_per_s": {"ωB97M-V": 780, "PBE0-D3(BJ)": 725, "r²SCAN-D4": 690, "ωB97M(2)": 775, "CCSD(T)": 760}, "°C_at_which_SiF2(CH3)2 → SiF2CH3 + CH3_alone_would_split_1%_of_10_Pa_of_its_reactant_at_equilibrium": {"ωB97M-V": "over 800", "PBE0-D3(BJ)": "over 800", "r²SCAN-D4": "over 800", "ωB97M(2)": "over 800", "CCSD(T)": "over 800"}}, "species": [{"species": "SiF2(CH3)2", "spin_in_ωB97M-V": "singlet", "in_PBE0-D3(BJ)": {"bond_lengths_Å": {"C–H": [1.09], "Si–C": [1.84], "Si–F": [1.6]}, "dipole_moment_D": 2.39, "highest_filled_level_eV": -8.99, "orbital_gap_eV": 8.68, "zero_point_energy_kJ_per_mol": 209.3, "entropy_at_298_K_J_per_mol_K": 337, "atoms_Å": "C 0.000 0.000 0.000; H -0.364 -0.334 0.973; H -0.085 -0.834 -0.700; H 1.057 0.254 0.101; Si -0.972 1.453 -0.588; C -0.479 2.141 -2.226; H 0.559 2.476 -2.211; H -0.583 1.389 -3.011; H -1.109 2.994 -2.487; F -0.869 2.612 0.505; F -2.514 1.046 -0.647"}}, {"species": "CH3", "spin_in_ωB97M-V": "doublet", "in_PBE0-D3(BJ)": {"bond_lengths_Å": {"C–H": [1.08]}, "atoms_Å": "C 0.000 0.000 0.000; H 0.208 0.568 0.894; H -0.318 -1.029 0.076; H 0.110 0.460 -0.970"}}, {"species": "SiF2CH3", "spin_in_ωB97M-V": "doublet", "in_PBE0-D3(BJ)": {"bond_lengths_Å": {"C–H": [1.09], "Si–C": [1.86], "Si–F": [1.6]}, "atoms_Å": "C 0.000 0.000 0.000; H 0.055 1.044 -0.322; H -0.233 -0.033 1.064; H 0.967 -0.476 -0.167; Si -1.325 -0.856 -0.984; F -2.707 -0.083 -0.768; F -0.980 -0.720 -2.538"}}, {"species": "SiF2(CH2)(CH3)", "spin_in_ωB97M-V": "doublet", "in_PBE0-D3(BJ)": {"bond_lengths_Å": {"C–H": [1.08, 1.09], "Si–C": [1.83, 1.84], "Si–F": [1.59]}, "atoms_Å": "C 0.000 0.000 0.000; H 0.925 -0.044 -0.564; H -0.133 0.897 0.594; Si -1.221 -1.358 -0.013; C -0.967 -2.682 1.245; H -1.744 -3.444 1.155; H 0.003 -3.163 1.112; H -1.007 -2.269 2.255; F -2.672 -0.732 0.197; F -1.213 -2.029 -1.459"}}, {"species": "H", "spin_in_ωB97M-V": "doublet"}, {"species": "SiF(CH2)(CH3)", "spin_in_ωB97M-V": "singlet", "in_PBE0-D3(BJ)": {"bond_lengths_Å": {"C–H": [1.08, 1.09], "Si–C": [1.68, 1.84], "Si–F": [1.59]}, "atoms_Å": "C 0.000 0.000 0.000; H -0.810 0.653 -0.293; H 0.034 -0.298 1.041; Si 1.182 -0.562 -1.060; C 2.614 -1.671 -0.716; H 2.616 -1.950 0.338; H 2.555 -2.577 -1.322; H 3.556 -1.171 -0.951; F 1.189 -0.160 -2.602"}}, {"species": "HF", "spin_in_ωB97M-V": "singlet", "in_PBE0-D3(BJ)": {"bond_lengths_Å": {"F–H": [0.92]}, "atoms_Å": "F 0.000 0.000 0.000; H -0.915 -0.015 -0.076"}}, {"species": "SiF2CH2", "spin_in_ωB97M-V": "singlet", "in_PBE0-D3(BJ)": {"bond_lengths_Å": {"C–H": [1.08], "Si–C": [1.67], "Si–F": [1.57]}, "atoms_Å": "C 0.000 0.000 0.000; H 0.076 -1.067 0.149; H -0.978 0.458 0.014; Si 1.371 0.925 -0.248; F 1.430 2.481 -0.480; F 2.858 0.412 -0.297"}}, {"species": "CH4", "spin_in_ωB97M-V": "singlet", "in_PBE0-D3(BJ)": {"bond_lengths_Å": {"C–H": [1.09]}, "atoms_Å": "C 0.000 0.000 0.000; H 0.445 -0.873 -0.475; H -1.022 0.125 -0.354; H -0.004 -0.137 1.080; H 0.582 0.885 -0.251"}}, {"species": "C2H6", "spin_in_ωB97M-V": "singlet", "in_PBE0-D3(BJ)": {"bond_lengths_Å": {"C–H": [1.09], "C–C": [1.52]}, "atoms_Å": "C 0.000 0.000 0.000; H -0.835 0.075 -0.699; H 0.750 -0.650 -0.455; H 0.440 0.995 0.092; C -0.451 -0.534 1.348; H -0.893 -1.528 1.256; H -1.201 0.117 1.803; H 0.384 -0.609 2.047"}}, {"species": "SiF2", "spin_in_ωB97M-V": "singlet", "in_PBE0-D3(BJ)": {"bond_lengths_Å": {"Si–F": [1.6]}, "atoms_Å": "F 0.000 0.000 0.000; Si 1.590 -0.198 -0.012; F 1.700 -1.678 -0.615"}}], "relaxed_again_in_plane_waves": {"method": "From the same search, relaxed in rev-vdW-DF2 with the spin held, and with vibrations by finite differences. Its entropy is harmonic, at 1 bar, with softer modes raised to 50 cm⁻¹.", "species": [{"species": "SiF2(CH3)2", "in_rev-vdW-DF2": {"spin": "singlet", "entropy_at_298_K_J_per_mol_K": 341, "wavenumbers_cm⁻¹_(imaginary_as_negative)": "127 143 186 204 242 311 312 622 682 731 766 778 807 882 911 1254 1256 1402 1404 1412 1415 2953 2954 3029 3031 3033 3033"}}]}, "notes_on_the_results": {"doubts": ["The total lacks SiF2(CH3)2 → C2H6 + SiF2, which has no rate but may be faster."]}, "run_times": ["search over shapes, conformers and spins, with the learned potential OrbMol-v2, 10 runs (2 to 11 atoms): 8 to 22 s each on 4 vCPUs (AMD EPYC, Intel Xeon).", "rev-vdW-DF2 relaxations and vibrations in plane waves, in the DFT code (11 atoms): 456 s on 8 vCPUs (AMD EPYC).", "single points in four functionals in plane waves, in the DFT code, 14 runs (1 to 11 atoms): 51 to 143 s each on 8 vCPUs (AMD EPYC).", "PBE0-D3(BJ) relaxations and vibrations, in the DFT code, 11 runs (1 to 11 atoms): 3 to 97 s each on 4 vCPUs (AMD EPYC).", "single points in four functionals, with PBE0's charges and bond orders, in the DFT code, 13 runs (1 to 11 atoms): 4 to 72 s each on 4 vCPUs (AMD EPYC).", "survey of the ways to fall apart, with the learned potential OrbMol-v2 (11 atoms): 39 s on 4 vCPUs (AMD EPYC).", "CCSD(T) in a triple-zeta basis, and MP2 in a quadruple-zeta one, in the DFT code, 7 runs (6 to 11 atoms): 16 to 107 s each on 8 vCPUs (AMD EPYC).", "CCSD(T) in a triple-zeta basis, and MP2 in a quadruple-zeta one, in the DFT code, 6 runs (1 to 8 atoms): 2 to 8 s each on 4 vCPUs (AMD EPYC).", "search for a saddle point, with the learned potential OrbMol-v2, 3 runs (11 atoms): 86 to 153 s each on 4 vCPUs (AMD EPYC).", "PBE0-D3(BJ) saddle search and vibrations, in the DFT code, 2 runs (11 atoms): 174 to 185 s each on 4 vCPUs (AMD EPYC)."]}